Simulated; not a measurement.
{"formula": "BeGeSb2", "space_group": "I-42d", "property": "orbital make-up of the electronic states", "method": {"name": "r²SCAN+rVV10, with Löwdin's projections of the states", "program": "our DFT code", "known_error": "In our tests on 61 crystals, our DFT code and VASP agreed within 0.05 eV on a centre and 1 point on a share nine times in ten, but another choice of orbitals often changes a share by 10 to 60% of itself, and typically moves a centre by 0.1 eV, or by 0.3 for an early metal's d and 0.7 for a metal's p."}, "notes": ["Our DFT code projects the states on free atoms' orbitals, made orthogonal by Löwdin's method, and our own script averages over energy, so counts and shares are approximate.", "A shell's centre is the mean energy of the middle 80% of its filled states, over all its element's atoms, and its marks are the means around their 10% and 90% points. Its count includes its share of the bonds, so a formally empty shell has one too.", "Energies are from the valence-band top, and states are counted down to −17 eV. A shell may have gaps between its marks, so its centre is a mean and needn't be a level. Weight in a distant band can pull a mark far out, and the centre too.", "The shares of the highest filled and the lowest empty state are means over any states that are degenerate with them. Those within 0.3 eV can differ, since a flatter band nearby can outweigh that state.", "The rest of the states lies in shells that aren't named, such as most elements' outer s, or in no orbital, as between the atoms.", "These states are calculated without spin–orbit coupling, which would split Sb 5p, and could mix or swap the make-up of the band edges.", "The remaining notes are on the crystal's structure and ground state.", "With spin–orbit coupling a gap in r²SCAN+rVV10 is usually too narrow, so it needn't be nearer the real one than the gap without."], "caution": "The crystal's structure or ground state is in some doubt; see the notes after the results.", "values": {"filled_shells": {"Ge 4s": {"electrons_per_atom": 1.4, "centre_eV": -9.31, "lower_mark_eV": -12.0, "upper_mark_eV": -5.7}, "Ge 4p": {"electrons_per_atom": 2.7, "centre_eV": -3.91, "lower_mark_eV": null, "upper_mark_eV": -1.6}, "Sb 5s": {"electrons_per_atom": 1.4, "centre_eV": -9.86, "lower_mark_eV": -11.8, "upper_mark_eV": -5.9}, "Sb 5p": {"electrons_per_atom": 3.2, "centre_eV": -3.27, "lower_mark_eV": -7.0, "upper_mark_eV": -1.3}}, "shares_within_0.3_eV_of_the_valence_band_top_percent": {"Sb 5p": 64, "Ge 4p": 17, "Sb 5s": 1, "the rest": 18}, "shares_within_0.3_eV_of_the_conduction_band_bottom_percent": {"Sb 5p": 59, "Ge 4s": 24, "Ge 4p": 4, "Sb 5s": 1, "the rest": 11}, "shares_of_the_highest_filled_state_percent": {"Sb 5p": 66, "Ge 4p": 16, "Sb 5s": 1, "the rest": 17}, "shares_of_the_lowest_empty_state_percent": {"Sb 5p": 61, "Ge 4s": 25, "Ge 4p": 2, "Sb 5s": 1, "the rest": 10}}, "structure": {"cell": {"a": 5.845, "c": 11.744}, "sites": [["Be", "4a", 0, 0, 0], ["Ge", "4b", 0, 0, 0.5], ["Sb", "8d", 0.22, 0.25, 0.125]], "relaxed_in": "r²SCAN+rVV10", "starting_structure": "a calculated one from the Alexandria database"}, "ground_state": {"method": "r²SCAN+rVV10", "program": "our DFT code", "energy_above_hull_meV_per_atom": 15, "magnetic_order": "none"}, "notes_on_the_results": {"notes": ["Part of Ge 4p lies far down, among the s bands, which pull its lower mark down to −9.7 eV, so that isn't given as a value.", "The remaining notes are on the crystal's structure and ground state.", "In r²SCAN+rVV10, a gap as narrow as this crystal's is often half the real one, or less."]}, "run_times": {"this_property": ["Our DFT code, r²SCAN+rVV10 single point with density of states (8 atoms, 6×6×6 k-mesh, 11×11×11 k-mesh for the density of states): 18 s on 16 vCPUs (AMD EPYC)."]}}